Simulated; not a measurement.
{"series": "Selective deposition: a layer of SiMe₃(NMe₂) [(dimethylamino)trimethylsilane] on each surface", "what_changes": "the surface", "about": "These values are gathered from the members' own records, and the series may have further members that aren't given here. A pair of members is compared in the methods that have both. The methods disagree on it if two put it in opposite orders, each by more than any stated margin, and it's otherwise too close to tell if one is within that margin. Signs are counted likewise. A percentage is null where the mean size is within the margin. Agreement between methods doesn't show that they're right.", "quantities": [{"quantity": "the energy of adding the first molecule, in eV", "methods_and_checks": [{"for": ["Cu₂O(100) with 5.6 bridging OH per nm² (a model of copper's native oxide)", "Ge(100)-(2×1), with one H on each dimer atom", "Si(100)-(2×1), with one OH and one H on each dimer, and every OH on the same side of the row", "Si₀.₅Ge₀.₅(100), with OH on each dimer's Si and H on its Ge, on alternate sides of the row", "Si₀.₅Ge₀.₅(100)-(2×1), with one H on each dimer atom", "amorphous Al₂O₃ with 7.2 F per nm²", "amorphous Al₂O₃ with 7.2 OH per nm²", "amorphous HfO₂ with 6.7 F per nm²", "amorphous HfO₂ with 6.7 OH per nm²", "amorphous InGaZnO₄ with 6.9 OH per nm²", "amorphous MoO₃ with 4.1 OH per nm² (a model of molybdenum's native oxide)", "amorphous SiO₂ with 4.1 F per nm²", "amorphous SiO₂ with 4.1 OH per nm²", "amorphous Si₂N₂O with 1.7 NH₂, 3.4 OH and 3.4 NH per nm²", "amorphous Si₃N₄ with 4.3 F and 4.3 NH per nm²", "amorphous Ta₂O₅ with 4.7 OH per nm²", "amorphous TiO₂ with 4.1 OH per nm²", "amorphous WO₃ with 4.1 OH per nm² (a model of tungsten's native oxide)", "bare amorphous Al₂O₃", "dried amorphous SiO₂, with strained, exposed Si and 1.4 free OH per nm²", "hydroxylated hexagonal La₂O₃(0001), with 10.0 OH per nm²", "hydroxylated monoclinic HfO₂(-111), with 2.3 terminal OH and 2.3 bridging OH per nm²", "hydroxylated monoclinic ZrO₂(-111), with 4.5 bridging OH per nm²", "hydroxylated rutile SnO₂(110), with 4.7 terminal OH and 4.7 bridging OH per nm²", "hydroxylated wurtzite ZnO(0001), with 5.6 bridging OH per nm²", "methylated amorphous SiO₂ (a model of SiOCH), with 2.8 Si–CH₃ and 1.4 OH per nm²", "wurtzite CoO(0001) with 5.7 bridging OH per nm² (a model of cobalt's native oxide)", "α-cristobalite SiO₂(101) with 4.9 single silanols per nm²", "β-Si₃N₄(0001) with 6.0 OH and 6.0 NH per nm²"], "about": "Plane-wave PAW DFT on slabs in the DFT code, with no zero-point terms. Learned potentials proposed the packings, r²SCAN+rVV10 relaxed them, and any other method is a single point on those. Each energy is that of its own equation, and the full layer is by our own criterion. A lower packing may exist. This method's transition states missed our check against measurements: r²SCAN+rVV10 put 18 of 19, mostly of small molecules on silicon and metals, lower against the gas than experiments do, and was off by 0.38 eV on average (76% of their mean size, or 3.7 decades in a rate at 250 °C), and rev-vdW-DF2 by 0.30 eV (59%). A second check judged r²SCAN+rVV10's mean errors by pass marks that we fixed beforehand. Its measurements are mostly of small molecules, and its desorptions mostly of weakly bound ones, near 200 K. The 55 free-energy barriers to desorption from metals were 22% off, mostly too high, which passes, but is no better than guessing one value for all (rev-vdW-DF2 was 30% off, mostly too low, and misses). Without Au and Ag r²SCAN+rVV10's error is 32%, which would miss. The 31 on bare oxides and graphite were 18% off, which passes (rev-vdW-DF2 was 29% off, and misses). The 20 prefactors of desorption were 1.5 decades off, mostly too high, which only just passes, but is no better than guessing one value for all. The 16 free-energy barriers to a first reaction on metals were 26% off, mostly too low, which misses (rev-vdW-DF2 was 26% off, mostly too low, and misses). The 14 free-energy barriers to a layer's decomposition on metals were 51% off, mostly too high, which misses, and is no better than guessing one value for all (rev-vdW-DF2 was 50% off, and misses). The worst was four times too high, in a perfect layer that left its fragments no free site, and 3 more layers gave no value. The 10 chances that a precursor reacts at a collision were 4.2 decades off, too high in 8, which misses, and is no better than guessing one value for all (rev-vdW-DF2 was 4.0 decades off, too high in 8, and misses). About half of those references are our estimates from the dose that saturates a face, whereas the calculation is for its best site. The 12 chances that H₂ or CH₄ reacts at a collision with a metal were 1.6 decades off, too high in 12, which passes (rev-vdW-DF2 was 1.0 decades off, too high in 10, and passes). The 43 full layers' densities were 27% off, which misses. On metals the outcome was right for 42 of 43 molecules that react on heating, and 18 of 27 that leave whole, which misses. Another 5 of its slowest cases hadn't ended. No rate was checked for a precursor of Mo, Ru or Hf, on a native oxide, or for any precursor on a layer. These are calculated steps on ideal slabs, and no forecast of whether or where a film grows, even where the methods agree. A rule that we built on such steps called 22 of 50 published cases of selective deposition rightly (44%), where always saying “no selectivity” gets 25."}, {"for": ["Mo(110), with half a layer of O in threefold hollows (2×1)", "Ru(0001), with a quarter layer of O in hcp hollows (2×2)", "W(110), with half a layer of O in threefold hollows (2×1)", "a disordered RuO₂ layer on Ru(0001), with 3.8 OH per nm² (a model of ruthenium's native oxide)", "bare C54-TiSi₂(001)", "bare CoSi₂(111), ending in a Si–Co–Si trilayer", "bare Cu(100)", "bare Cu(110)", "bare Cu(111)", "bare Ir(111)", "bare Mo(110)", "bare NiSi(010), in the setting Pnma, whose b is the shortest axis", "bare Pt(111)", "bare Rh(111)", "bare Ru(0001)", "bare Ru(10-10)", "bare Ta(110)", "bare TiN(100)", "bare W(110)", "bare WC(0001), ending in W", "bare cubic TaN(100), distorted", "bare tetragonal W₂N(001), of the β-Mo₂N type", "bare β-Mo₂N(001)"], "about": "Plane-wave PAW DFT on slabs in the DFT code, with no zero-point terms. Learned potentials proposed the packings, r²SCAN+rVV10 relaxed them, and any other method is a single point on those. Each energy is that of its own equation, and the full layer is by our own criterion. A lower packing may exist. This method's transition states missed our check against measurements: r²SCAN+rVV10 put 18 of 19, mostly of small molecules on silicon and metals, lower against the gas than experiments do, and was off by 0.38 eV on average (76% of their mean size, or 3.7 decades in a rate at 250 °C), and rev-vdW-DF2 by 0.30 eV (59%). A second check judged r²SCAN+rVV10's mean errors by pass marks that we fixed beforehand. Its measurements are mostly of small molecules, and its desorptions mostly of weakly bound ones, near 200 K. The 55 free-energy barriers to desorption from metals were 22% off, mostly too high, which passes, but is no better than guessing one value for all (rev-vdW-DF2 was 30% off, mostly too low, and misses). Without Au and Ag r²SCAN+rVV10's error is 32%, which would miss. The 31 on bare oxides and graphite were 18% off, which passes (rev-vdW-DF2 was 29% off, and misses). The 20 prefactors of desorption were 1.5 decades off, mostly too high, which only just passes, but is no better than guessing one value for all. The 16 free-energy barriers to a first reaction on metals were 26% off, mostly too low, which misses (rev-vdW-DF2 was 26% off, mostly too low, and misses). The 14 free-energy barriers to a layer's decomposition on metals were 51% off, mostly too high, which misses, and is no better than guessing one value for all (rev-vdW-DF2 was 50% off, and misses). The worst was four times too high, in a perfect layer that left its fragments no free site, and 3 more layers gave no value. The 10 chances that a precursor reacts at a collision were 4.2 decades off, too high in 8, which misses, and is no better than guessing one value for all (rev-vdW-DF2 was 4.0 decades off, too high in 8, and misses). About half of those references are our estimates from the dose that saturates a face, whereas the calculation is for its best site. The 12 chances that H₂ or CH₄ reacts at a collision with a metal were 1.6 decades off, too high in 12, which passes (rev-vdW-DF2 was 1.0 decades off, too high in 10, and passes). The 43 full layers' densities were 27% off, which misses. On metals the outcome was right for 42 of 43 molecules that react on heating, and 18 of 27 that leave whole, which misses. Another 5 of its slowest cases hadn't ended. No rate was checked for a precursor of Mo, Ru or Hf, on a native oxide, or for any precursor on a layer. The agreement is also counted without RPBE, for lack of a dispersion term. These are calculated steps on ideal slabs, and no forecast of whether or where a film grows, even where the methods agree. A rule that we built on such steps called 22 of 50 published cases of selective deposition rightly (44%), where always saying “no selectivity” gets 25."}, {"for": ["bare Co(0001)", "bare RuO₂(110)"], "about": "Plane-wave PAW DFT on slabs in the DFT code, with no zero-point terms. Learned potentials proposed the packings, r²SCAN+rVV10 relaxed them, and any other method is a single point on those. Each energy is that of its own equation, and the full layer is by our own criterion. A lower packing may exist. This method's transition states missed our check against measurements: r²SCAN+rVV10 put 18 of 19, mostly of small molecules on silicon and metals, lower against the gas than experiments do, and was off by 0.38 eV on average (76% of their mean size, or 3.7 decades in a rate at 250 °C), and rev-vdW-DF2 by 0.30 eV (59%). A second check judged r²SCAN+rVV10's mean errors by pass marks that we fixed beforehand. Its measurements are mostly of small molecules, and its desorptions mostly of weakly bound ones, near 200 K. The 55 free-energy barriers to desorption from metals were 22% off, mostly too high, which passes, but is no better than guessing one value for all (rev-vdW-DF2 was 30% off, mostly too low, and misses). Without Au and Ag r²SCAN+rVV10's error is 32%, which would miss. The 31 on bare oxides and graphite were 18% off, which passes (rev-vdW-DF2 was 29% off, and misses). The 20 prefactors of desorption were 1.5 decades off, mostly too high, which only just passes, but is no better than guessing one value for all. The 16 free-energy barriers to a first reaction on metals were 26% off, mostly too low, which misses (rev-vdW-DF2 was 26% off, mostly too low, and misses). The 14 free-energy barriers to a layer's decomposition on metals were 51% off, mostly too high, which misses, and is no better than guessing one value for all (rev-vdW-DF2 was 50% off, and misses). The worst was four times too high, in a perfect layer that left its fragments no free site, and 3 more layers gave no value. The 10 chances that a precursor reacts at a collision were 4.2 decades off, too high in 8, which misses, and is no better than guessing one value for all (rev-vdW-DF2 was 4.0 decades off, too high in 8, and misses). About half of those references are our estimates from the dose that saturates a face, whereas the calculation is for its best site. The 12 chances that H₂ or CH₄ reacts at a collision with a metal were 1.6 decades off, too high in 12, which passes (rev-vdW-DF2 was 1.0 decades off, too high in 10, and passes). The 43 full layers' densities were 27% off, which misses. On metals the outcome was right for 42 of 43 molecules that react on heating, and 18 of 27 that leave whole, which misses. Another 5 of its slowest cases hadn't ended. No rate was checked for a precursor of Mo, Ru or Hf, on a native oxide, or for any precursor on a layer. These are calculated steps on ideal slabs, and no forecast of whether or where a film grows, even where the methods agree. A rule that we built on such steps called 22 of 50 published cases of selective deposition rightly (44%), where always saying “no selectivity” gets 25."}], "members": [{"member": "Cu₂O(100) with 5.6 bridging OH per nm² (a model of copper's native oxide)", "note": "SiMe₃(NMe₂) + H* → SiC₃H₉* + C₂H₇N, up to 2.8 per nm².", "r²SCAN+rVV10": -1.06, "rev-vdW-DF2": -0.91, "optB88-vdW": -1.04, "HSE06-D3(BJ)": -1.21}, {"member": "Ge(100)-(2×1), with one H on each dimer atom", "note": "SiMe₃(NMe₂) + H* → SiC₃H₉* + C₂H₇N, up to 3.1 per nm². Its own record lists a doubt. Our H-terminated Ge(100) is taken to keep all its H, but a dimer's loss of H₂ costs only 1.3 eV on average in r²SCAN+rVV10. So a hot face has some bare dimers, whose reactions are left out, and can outweigh those that are given.", "r²SCAN+rVV10": -0.1, "rev-vdW-DF2": -0.12, "optB88-vdW": -0.19, "HSE06-D3(BJ)": -0.35, "ωB97M-V": -0.12}, {"member": "Mo(110), with half a layer of O in threefold hollows (2×1)", "note": "SiMe₃(NMe₂) → SiC₃H₉* + C₂H₆N*, up to 1.1 per nm². Its own record lists a doubt.", "r²SCAN+rVV10": -2.2, "rev-vdW-DF2": -1.95, "optB88-vdW": -2.1, "RPBE": -0.08}, {"member": "Ru(0001), with a quarter layer of O in hcp hollows (2×2)", "note": "SiMe₃(NMe₂) → SiC₃H₉* + C₂H₆N*, up to 1.1 per nm².", "r²SCAN+rVV10": -2.33, "rev-vdW-DF2": -1.96, "optB88-vdW": -2.05, "RPBE": -0.1}, {"member": "Si(100)-(2×1), with one OH and one H on each dimer, and every OH on the same side of the row", "note": "SiMe₃(NMe₂) + H* → SiC₃H₉* + C₂H₇N, up to 3.4 per nm².", "r²SCAN+rVV10": -0.95, "rev-vdW-DF2": -0.91, "optB88-vdW": -1.02, "HSE06-D3(BJ)": -1.03, "ωB97M-V": -0.99}, {"member": "Si₀.₅Ge₀.₅(100), with OH on each dimer's Si and H on its Ge, on alternate sides of the row", "note": "SiMe₃(NMe₂) + H* → SiC₃H₉* + C₂H₇N, up to 3.3 per nm².", "r²SCAN+rVV10": -1.09, "rev-vdW-DF2": -0.98, "optB88-vdW": -1.1, "HSE06-D3(BJ)": -1.16, "ωB97M-V": -1.12}, {"member": "Si₀.₅Ge₀.₅(100)-(2×1), with one H on each dimer atom", "note": "SiMe₃(NMe₂) + H* → SiC₃H₉* + C₂H₇N, up to 2.4 per nm². Its own record lists a doubt. Our H-terminated SiGe(100) is taken to keep all its H, but a dimer's loss of H₂ costs only 1.7 eV on average in r²SCAN+rVV10. So a hot face has some bare dimers, whose reactions are left out, and can outweigh those that are given.", "r²SCAN+rVV10": -0.08, "rev-vdW-DF2": -0.14, "optB88-vdW": -0.2, "HSE06-D3(BJ)": -0.33, "ωB97M-V": -0.09}, {"member": "W(110), with half a layer of O in threefold hollows (2×1)", "note": "SiMe₃(NMe₂) → SiC₃H₉* + C₂H₆N*, up to 1.2 per nm². Its own record lists a doubt.", "r²SCAN+rVV10": -1.96, "rev-vdW-DF2": -1.7, "optB88-vdW": -1.84, "RPBE": 0.16}, {"member": "a disordered RuO₂ layer on Ru(0001), with 3.8 OH per nm² (a model of ruthenium's native oxide)", "note": "SiMe₃(NMe₂) + H* → SiC₃H₉* + C₂H₇N, up to 2.5 per nm².", "r²SCAN+rVV10": -1.12, "rev-vdW-DF2": -0.94, "optB88-vdW": -1.1, "RPBE": -0.18}, {"member": "amorphous Al₂O₃ with 7.2 F per nm²", "note": "SiMe₃(NMe₂) → SiMe₃(NMe₂)*, up to 0.9 per nm². Its own record lists a doubt.", "r²SCAN+rVV10": -1.9, "rev-vdW-DF2": -1.76, "optB88-vdW": -2.03, "HSE06-D3(BJ)": -1.92, "ωB97M-V": -2.0}, {"member": "amorphous Al₂O₃ with 7.2 OH per nm²", "note": "SiMe₃(NMe₂) + H* → SiC₃H₉* + C₂H₇N, up to 2.7 per nm².", "r²SCAN+rVV10": -1.11, "rev-vdW-DF2": -0.98, "optB88-vdW": -1.13, "HSE06-D3(BJ)": -1.21, "ωB97M-V": -1.12}, {"member": "amorphous HfO₂ with 6.7 F per nm²", "note": "SiMe₃(NMe₂) + F* → C₂H₆N* + SiC₃H₉F, up to 2.5 per nm². Its own record lists a doubt.", "r²SCAN+rVV10": -0.38, "rev-vdW-DF2": -0.3, "optB88-vdW": -0.39, "HSE06-D3(BJ)": -0.45, "ωB97M-V": -0.39}, {"member": "amorphous InGaZnO₄ with 6.9 OH per nm²", "note": "SiMe₃(NMe₂) + H* → SiC₃H₉* + C₂H₇N, up to 3.4 per nm².", "r²SCAN+rVV10": -1.07, "rev-vdW-DF2": -0.93, "optB88-vdW": -1.11, "HSE06-D3(BJ)": -1.12, "ωB97M-V": -1.09}, {"member": "amorphous MoO₃ with 4.1 OH per nm² (a model of molybdenum's native oxide)", "note": "SiMe₃(NMe₂) + H* → SiC₃H₉* + C₂H₇N, up to 2.7 per nm². Its own record lists a doubt.", "r²SCAN+rVV10": -1.19, "rev-vdW-DF2": -1.15, "optB88-vdW": -1.31, "HSE06-D3(BJ)": -1.13, "ωB97M-V": -1.03}, {"member": "amorphous SiO₂ with 4.1 F per nm²", "note": "SiMe₃(NMe₂) → SiC₃H₉* + C₂H₆N*, up to 0.7 per nm². Each opens a bond of the face's. Its own record lists a doubt.", "r²SCAN+rVV10": -2.3, "rev-vdW-DF2": -2.08, "optB88-vdW": -2.43, "HSE06-D3(BJ)": -2.43, "ωB97M-V": -2.37}, {"member": "amorphous SiO₂ with 4.1 OH per nm²", "note": "SiMe₃(NMe₂) + H* → SiC₃H₉* + C₂H₇N, up to 2.8 per nm².", "r²SCAN+rVV10": -1.06, "rev-vdW-DF2": -0.97, "optB88-vdW": -1.11, "HSE06-D3(BJ)": -1.11, "ωB97M-V": -1.06}, {"member": "amorphous Si₂N₂O with 1.7 NH₂, 3.4 OH and 3.4 NH per nm²", "note": "SiMe₃(NMe₂) + H* → SiC₃H₉* + C₂H₇N, up to 2.5 per nm².", "r²SCAN+rVV10": -1.01, "rev-vdW-DF2": -0.91, "optB88-vdW": -1.05, "HSE06-D3(BJ)": -1.07, "ωB97M-V": -1.03}, {"member": "amorphous Si₃N₄ with 4.3 F and 4.3 NH per nm²", "note": "SiMe₃(NMe₂) → SiC₃H₉* + C₂H₆N*, up to 0.9 per nm². Each opens a bond of the face's. Its own record lists a doubt.", "r²SCAN+rVV10": -0.82, "rev-vdW-DF2": -0.73, "optB88-vdW": -0.99, "HSE06-D3(BJ)": -0.87, "ωB97M-V": -0.89}, {"member": "amorphous Ta₂O₅ with 4.7 OH per nm²", "note": "SiMe₃(NMe₂) + H* → SiC₃H₉* + C₂H₇N, up to 3.9 per nm².", "r²SCAN+rVV10": -1.2, "rev-vdW-DF2": -1.1, "optB88-vdW": -1.23, "HSE06-D3(BJ)": -1.3, "ωB97M-V": -1.21}, {"member": "amorphous TiO₂ with 4.1 OH per nm²", "note": "SiMe₃(NMe₂) + H* → SiC₃H₉* + C₂H₇N, up to 3.4 per nm².", "r²SCAN+rVV10": -1.23, "rev-vdW-DF2": -1.14, "optB88-vdW": -1.32, "HSE06-D3(BJ)": -1.38, "ωB97M-V": -1.24}, {"member": "amorphous WO₃ with 4.1 OH per nm² (a model of tungsten's native oxide)", "note": "SiMe₃(NMe₂) + H* → SiC₃H₉* + C₂H₇N, up to 2.7 per nm². Its own record lists a doubt.", "r²SCAN+rVV10": -1.21, "rev-vdW-DF2": -1.14, "optB88-vdW": -1.29, "HSE06-D3(BJ)": -1.36, "ωB97M-V": -1.24}, {"member": "bare C54-TiSi₂(001)", "note": "SiMe₃(NMe₂) → SiC₅H₁₄N* + H*, up to 1.3 per nm².", "r²SCAN+rVV10": -1.35, "rev-vdW-DF2": -1.27, "optB88-vdW": -1.32, "RPBE": 0.39}, {"member": "bare Co(0001)", "note": "SiMe₃(NMe₂) → SiC₅H₁₄N* + ½ H₂ (scission of one of its C–H bonds), up to 2.0 per nm².", "r²SCAN+rVV10": -0.89, "rev-vdW-DF2": -0.63, "optB88-vdW": -0.64, "RPBE": 1.02}, {"member": "bare CoSi₂(111), ending in a Si–Co–Si trilayer", "note": "SiMe₃(NMe₂) → SiC₅H₁₄N* + H*, up to 2.7 per nm².", "r²SCAN+rVV10": -1.15, "rev-vdW-DF2": -0.9, "optB88-vdW": -0.94, "RPBE": 0.2}, {"member": "bare Cu(100)", "note": "SiMe₃(NMe₂) → SiC₅H₁₄N* + ½ H₂ (scission of one of its C–H bonds), up to 2.0 per nm². Its own record lists a doubt.", "rev-vdW-DF2": -0.16, "optB88-vdW": -0.24, "RPBE": 1.46}, {"member": "bare Cu(110)", "note": "SiMe₃(NMe₂) → SiC₅H₁₄N* + ½ H₂ (scission of one of its C–H bonds), up to 1.9 per nm².", "r²SCAN+rVV10": -1.01, "rev-vdW-DF2": -0.56, "optB88-vdW": -0.63, "RPBE": 1.06}, {"member": "bare Cu(111)", "note": "SiMe₃(NMe₂) → SiC₅H₁₄N* + ½ H₂ (scission of one of its C–H bonds), up to 2.7 per nm². Its own record lists a doubt.", "r²SCAN+rVV10": -0.1, "rev-vdW-DF2": 0.21, "optB88-vdW": 0.15, "RPBE": 1.74}, {"member": "bare Ir(111)", "note": "SiMe₃(NMe₂) → SiC₅H₁₄N* + ½ H₂ (scission of one of its C–H bonds), up to 1.9 per nm².", "r²SCAN+rVV10": -1.41, "rev-vdW-DF2": -1.06, "optB88-vdW": -1.09, "RPBE": 0.87}, {"member": "bare Mo(110)", "note": "SiMe₃(NMe₂) → SiC₅H₁₄N* + ½ H₂ (scission of one of its C–H bonds), up to 2.0 per nm².", "r²SCAN+rVV10": -1.64, "rev-vdW-DF2": -1.46, "optB88-vdW": -1.42, "RPBE": 0.32}, {"member": "bare NiSi(010), in the setting Pnma, whose b is the shortest axis", "note": "SiMe₃(NMe₂) → SiC₅H₁₄N* + ½ H₂ (scission of one of its C–H bonds), up to 0.9 per nm². Its own record lists a doubt.", "r²SCAN+rVV10": -1.83, "rev-vdW-DF2": -1.48, "optB88-vdW": -1.51, "RPBE": 0.18}, {"member": "bare Pt(111)", "note": "SiMe₃(NMe₂) → SiC₅H₁₄N* + ½ H₂ (scission of one of its C–H bonds), up to 1.8 per nm².", "r²SCAN+rVV10": -1.57, "rev-vdW-DF2": -1.2, "optB88-vdW": -1.26, "RPBE": 0.71}, {"member": "bare Rh(111)", "note": "SiMe₃(NMe₂) → SiC₅H₁₄N* + ½ H₂ (scission of one of its C–H bonds), up to 2.0 per nm².", "r²SCAN+rVV10": -1.28, "rev-vdW-DF2": -0.99, "optB88-vdW": -1.05, "RPBE": 0.94}, {"member": "bare Ru(0001)", "note": "SiMe₃(NMe₂) → SiC₅H₁₄N* + ½ H₂ (scission of one of its C–H bonds), up to 1.9 per nm².", "r²SCAN+rVV10": -1.65, "rev-vdW-DF2": -1.35, "optB88-vdW": -1.29, "RPBE": 0.58}, {"member": "bare Ru(10-10)", "note": "SiMe₃(NMe₂) → SiC₅H₁₄N* + ½ H₂ (scission of one of its C–H bonds), up to 2.2 per nm². Its own record lists a doubt.", "r²SCAN+rVV10": -1.75, "rev-vdW-DF2": -1.53, "optB88-vdW": -1.42, "RPBE": 0.55}, {"member": "bare RuO₂(110)", "note": "SiMe₃(NMe₂) → SiC₃H₉* + C₂H₆N*, up to 1.7 per nm².", "r²SCAN+rVV10": -3.29, "rev-vdW-DF2": -3.02, "optB88-vdW": -3.26, "RPBE": -0.99}, {"member": "bare Ta(110)", "note": "SiMe₃(NMe₂) → SiC₅H₁₄N* + ½ H₂ (scission of one of its C–H bonds), up to 1.6 per nm². Its own record lists a doubt.", "r²SCAN+rVV10": -1.9, "rev-vdW-DF2": -1.44, "optB88-vdW": -1.39, "RPBE": 0.1}, {"member": "bare TiN(100)", "note": "SiMe₃(NMe₂) → SiC₅H₁₄N* + ½ H₂ (scission of one of its C–H bonds on the face's metal atoms), up to 2.2 per nm². Its own record lists a doubt.", "r²SCAN+rVV10": -0.99, "rev-vdW-DF2": -0.67, "optB88-vdW": -0.88, "RPBE": 0.97}, {"member": "bare W(110)", "note": "SiMe₃(NMe₂) → SiC₅H₁₄N* + ½ H₂ (scission of one of its C–H bonds), up to 2.0 per nm².", "r²SCAN+rVV10": -1.63, "rev-vdW-DF2": -1.39, "optB88-vdW": -1.34, "RPBE": 0.36}, {"member": "bare WC(0001), ending in W", "note": "SiMe₃(NMe₂) → SiC₄H₁₂N* + CH₃*, up to 1.1 per nm². Its own record lists a doubt.", "r²SCAN+rVV10": -3.64, "rev-vdW-DF2": -3.17, "optB88-vdW": -2.98, "RPBE": -1.02}, {"member": "bare amorphous Al₂O₃", "note": "SiMe₃(NMe₂) → SiC₄H₁₂N* + CH₃*, up to 0.9 per nm². Its own record lists a doubt.", "r²SCAN+rVV10": -2.62, "rev-vdW-DF2": -2.39, "optB88-vdW": -2.61, "HSE06-D3(BJ)": -2.73, "ωB97M-V": -2.67}, {"member": "bare cubic TaN(100), distorted", "note": "SiMe₃(NMe₂) → SiC₅H₁₄N* + ½ H₂ (scission of one of its C–H bonds on the face's metal atoms), up to 1.9 per nm². Its own record lists a doubt. Our TaN(100) has only three planes, which may be too few. ", "r²SCAN+rVV10": -2.03, "rev-vdW-DF2": -1.69, "optB88-vdW": -1.85, "RPBE": 0.09}, {"member": "bare tetragonal W₂N(001), of the β-Mo₂N type", "note": "SiMe₃(NMe₂) → SiC₅H₁₄N* + ½ H₂ (scission of one of its C–H bonds on the face's metal atoms), up to 2.0 per nm².", "r²SCAN+rVV10": -2.17, "rev-vdW-DF2": -1.74, "optB88-vdW": -1.8, "RPBE": 0.21}, {"member": "bare β-Mo₂N(001)", "note": "SiMe₃(NMe₂) → SiC₅H₁₄N* + ½ H₂ (scission of one of its C–H bonds on the face's metal atoms), up to 1.4 per nm².", "r²SCAN+rVV10": -1.63, "rev-vdW-DF2": -1.35, "optB88-vdW": -1.44, "RPBE": 0.54}, {"member": "dried amorphous SiO₂, with strained, exposed Si and 1.4 free OH per nm²", "note": "SiMe₃(NMe₂) → SiC₃H₉* + C₂H₆N*, up to 0.7 per nm². Each opens a bond of the face's. Its own record lists a doubt.", "r²SCAN+rVV10": -3.64, "rev-vdW-DF2": -3.23, "optB88-vdW": -3.58, "HSE06-D3(BJ)": -3.79, "ωB97M-V": -3.63}, {"member": "hydroxylated hexagonal La₂O₃(0001), with 10.0 OH per nm²", "note": "SiMe₃(NMe₂) + H* → SiC₃H₉* + C₂H₇N, up to 2.5 per nm². Its own record lists a doubt.", "r²SCAN+rVV10": -1.13, "rev-vdW-DF2": -1.0, "optB88-vdW": -1.15, "HSE06-D3(BJ)": -1.33, "ωB97M-V": -1.15}, {"member": "hydroxylated monoclinic HfO₂(-111), with 2.3 terminal OH and 2.3 bridging OH per nm²", "note": "SiMe₃(NMe₂) + H* → SiC₃H₉* + C₂H₇N, up to 3.1 per nm².", "r²SCAN+rVV10": -1.08, "rev-vdW-DF2": -0.91, "optB88-vdW": -1.05, "HSE06-D3(BJ)": -1.2, "ωB97M-V": -1.12}, {"member": "hydroxylated monoclinic ZrO₂(-111), with 4.5 bridging OH per nm²", "note": "SiMe₃(NMe₂) + H* → SiC₃H₉* + C₂H₇N, up to 3.0 per nm².", "r²SCAN+rVV10": -1.03, "rev-vdW-DF2": -0.87, "optB88-vdW": -1.01, "HSE06-D3(BJ)": -1.18, "ωB97M-V": -1.08}, {"member": "hydroxylated rutile SnO₂(110), with 4.7 terminal OH and 4.7 bridging OH per nm²", "note": "SiMe₃(NMe₂) + H* → SiC₃H₉* + C₂H₇N, up to 2.3 per nm². Its own record lists a doubt.", "r²SCAN+rVV10": -0.8, "rev-vdW-DF2": -0.69, "optB88-vdW": -0.83, "HSE06-D3(BJ)": -0.89, "ωB97M-V": -0.83}, {"member": "hydroxylated wurtzite ZnO(0001), with 5.6 bridging OH per nm²", "note": "SiMe₃(NMe₂) + H* → SiC₃H₉* + C₂H₇N, up to 2.8 per nm². Its own record lists a doubt.", "r²SCAN+rVV10": -1.04, "rev-vdW-DF2": -0.89, "optB88-vdW": -1.02, "HSE06-D3(BJ)": -1.12, "ωB97M-V": -1.05}, {"member": "methylated amorphous SiO₂ (a model of SiOCH), with 2.8 Si–CH₃ and 1.4 OH per nm²", "note": "SiMe₃(NMe₂) + H* → SiC₃H₉* + C₂H₇N, up to 0.7 per nm². Its own record lists a doubt.", "r²SCAN+rVV10": -1.0, "rev-vdW-DF2": -0.94, "optB88-vdW": -1.09, "HSE06-D3(BJ)": -1.1, "ωB97M-V": -1.03}, {"member": "wurtzite CoO(0001) with 5.7 bridging OH per nm² (a model of cobalt's native oxide)", "note": "SiMe₃(NMe₂) + H* → SiC₃H₉* + C₂H₇N, up to 2.8 per nm². Its own record lists a doubt. On the cobalt oxide, rev-vdW-DF2 and optB88-vdW nearly close the slab's gap (to 0.1 and 0.2 eV, against 0.9 in r²SCAN+rVV10 and 2.6 in HSE06-D3(BJ)), so their values there deserve less trust. For two layers' loss by heat they put the products 0.4 to 1.1 eV (18 to 36%) below r²SCAN+rVV10's, where HSE06-D3(BJ) put them 0.3 eV above.", "r²SCAN+rVV10": -0.92, "rev-vdW-DF2": -0.76, "optB88-vdW": -0.9, "HSE06-D3(BJ)": -0.98}, {"member": "α-cristobalite SiO₂(101) with 4.9 single silanols per nm²", "note": "SiMe₃(NMe₂) + H* → SiC₃H₉* + C₂H₇N, up to 2.5 per nm².", "r²SCAN+rVV10": -1.01, "rev-vdW-DF2": -0.94, "optB88-vdW": -1.08, "HSE06-D3(BJ)": -1.1, "ωB97M-V": -1.03}, {"member": "β-Si₃N₄(0001) with 6.0 OH and 6.0 NH per nm²", "note": "SiMe₃(NMe₂) + H* → SiC₃H₉* + C₂H₇N, up to 2.0 per nm².", "r²SCAN+rVV10": -1.01, "rev-vdW-DF2": -0.94, "optB88-vdW": -1.08, "HSE06-D3(BJ)": -1.11, "ωB97M-V": -1.07}]}, {"quantity": "the mean energy of adding a molecule, up to the full layer, in eV", "methods_and_checks": [{"for": ["Cu₂O(100) with 5.6 bridging OH per nm² (a model of copper's native oxide)", "Ge(100)-(2×1), with one H on each dimer atom", "Si(100)-(2×1), with one OH and one H on each dimer, and every OH on the same side of the row", "Si₀.₅Ge₀.₅(100), with OH on each dimer's Si and H on its Ge, on alternate sides of the row", "Si₀.₅Ge₀.₅(100)-(2×1), with one H on each dimer atom", "amorphous Al₂O₃ with 7.2 F per nm²", "amorphous Al₂O₃ with 7.2 OH per nm²", "amorphous HfO₂ with 6.7 F per nm²", "amorphous HfO₂ with 6.7 OH per nm²", "amorphous InGaZnO₄ with 6.9 OH per nm²", "amorphous MoO₃ with 4.1 OH per nm² (a model of molybdenum's native oxide)", "amorphous SiO₂ with 4.1 F per nm²", "amorphous SiO₂ with 4.1 OH per nm²", "amorphous Si₂N₂O with 1.7 NH₂, 3.4 OH and 3.4 NH per nm²", "amorphous Si₃N₄ with 4.3 F and 4.3 NH per nm²", "amorphous Ta₂O₅ with 4.7 OH per nm²", "amorphous TiO₂ with 4.1 OH per nm²", "amorphous WO₃ with 4.1 OH per nm² (a model of tungsten's native oxide)", "bare amorphous Al₂O₃", "dried amorphous SiO₂, with strained, exposed Si and 1.4 free OH per nm²", "hydroxylated hexagonal La₂O₃(0001), with 10.0 OH per nm²", "hydroxylated monoclinic HfO₂(-111), with 2.3 terminal OH and 2.3 bridging OH per nm²", "hydroxylated monoclinic ZrO₂(-111), with 4.5 bridging OH per nm²", "hydroxylated rutile SnO₂(110), with 4.7 terminal OH and 4.7 bridging OH per nm²", "hydroxylated wurtzite ZnO(0001), with 5.6 bridging OH per nm²", "methylated amorphous SiO₂ (a model of SiOCH), with 2.8 Si–CH₃ and 1.4 OH per nm²", "wurtzite CoO(0001) with 5.7 bridging OH per nm² (a model of cobalt's native oxide)", "α-cristobalite SiO₂(101) with 4.9 single silanols per nm²", "β-Si₃N₄(0001) with 6.0 OH and 6.0 NH per nm²"], "about": "Plane-wave PAW DFT on slabs in the DFT code, with no zero-point terms. Learned potentials proposed the packings, r²SCAN+rVV10 relaxed them, and any other method is a single point on those. Each energy is that of its own equation, and the full layer is by our own criterion. A lower packing may exist. This method's transition states missed our check against measurements: r²SCAN+rVV10 put 18 of 19, mostly of small molecules on silicon and metals, lower against the gas than experiments do, and was off by 0.38 eV on average (76% of their mean size, or 3.7 decades in a rate at 250 °C), and rev-vdW-DF2 by 0.30 eV (59%). A second check judged r²SCAN+rVV10's mean errors by pass marks that we fixed beforehand. Its measurements are mostly of small molecules, and its desorptions mostly of weakly bound ones, near 200 K. The 55 free-energy barriers to desorption from metals were 22% off, mostly too high, which passes, but is no better than guessing one value for all (rev-vdW-DF2 was 30% off, mostly too low, and misses). Without Au and Ag r²SCAN+rVV10's error is 32%, which would miss. The 31 on bare oxides and graphite were 18% off, which passes (rev-vdW-DF2 was 29% off, and misses). The 20 prefactors of desorption were 1.5 decades off, mostly too high, which only just passes, but is no better than guessing one value for all. The 16 free-energy barriers to a first reaction on metals were 26% off, mostly too low, which misses (rev-vdW-DF2 was 26% off, mostly too low, and misses). The 14 free-energy barriers to a layer's decomposition on metals were 51% off, mostly too high, which misses, and is no better than guessing one value for all (rev-vdW-DF2 was 50% off, and misses). The worst was four times too high, in a perfect layer that left its fragments no free site, and 3 more layers gave no value. The 10 chances that a precursor reacts at a collision were 4.2 decades off, too high in 8, which misses, and is no better than guessing one value for all (rev-vdW-DF2 was 4.0 decades off, too high in 8, and misses). About half of those references are our estimates from the dose that saturates a face, whereas the calculation is for its best site. The 12 chances that H₂ or CH₄ reacts at a collision with a metal were 1.6 decades off, too high in 12, which passes (rev-vdW-DF2 was 1.0 decades off, too high in 10, and passes). The 43 full layers' densities were 27% off, which misses. On metals the outcome was right for 42 of 43 molecules that react on heating, and 18 of 27 that leave whole, which misses. Another 5 of its slowest cases hadn't ended. No rate was checked for a precursor of Mo, Ru or Hf, on a native oxide, or for any precursor on a layer. These are calculated steps on ideal slabs, and no forecast of whether or where a film grows, even where the methods agree. A rule that we built on such steps called 22 of 50 published cases of selective deposition rightly (44%), where always saying “no selectivity” gets 25."}, {"for": ["Mo(110), with half a layer of O in threefold hollows (2×1)", "Ru(0001), with a quarter layer of O in hcp hollows (2×2)", "W(110), with half a layer of O in threefold hollows (2×1)", "a disordered RuO₂ layer on Ru(0001), with 3.8 OH per nm² (a model of ruthenium's native oxide)", "bare C54-TiSi₂(001)", "bare CoSi₂(111), ending in a Si–Co–Si trilayer", "bare Cu(100)", "bare Cu(110)", "bare Cu(111)", "bare Ir(111)", "bare Mo(110)", "bare NiSi(010), in the setting Pnma, whose b is the shortest axis", "bare Pt(111)", "bare Rh(111)", "bare Ru(0001)", "bare Ru(10-10)", "bare Ta(110)", "bare TiN(100)", "bare W(110)", "bare WC(0001), ending in W", "bare cubic TaN(100), distorted", "bare tetragonal W₂N(001), of the β-Mo₂N type", "bare β-Mo₂N(001)"], "about": "Plane-wave PAW DFT on slabs in the DFT code, with no zero-point terms. Learned potentials proposed the packings, r²SCAN+rVV10 relaxed them, and any other method is a single point on those. Each energy is that of its own equation, and the full layer is by our own criterion. A lower packing may exist. This method's transition states missed our check against measurements: r²SCAN+rVV10 put 18 of 19, mostly of small molecules on silicon and metals, lower against the gas than experiments do, and was off by 0.38 eV on average (76% of their mean size, or 3.7 decades in a rate at 250 °C), and rev-vdW-DF2 by 0.30 eV (59%). A second check judged r²SCAN+rVV10's mean errors by pass marks that we fixed beforehand. Its measurements are mostly of small molecules, and its desorptions mostly of weakly bound ones, near 200 K. The 55 free-energy barriers to desorption from metals were 22% off, mostly too high, which passes, but is no better than guessing one value for all (rev-vdW-DF2 was 30% off, mostly too low, and misses). Without Au and Ag r²SCAN+rVV10's error is 32%, which would miss. The 31 on bare oxides and graphite were 18% off, which passes (rev-vdW-DF2 was 29% off, and misses). The 20 prefactors of desorption were 1.5 decades off, mostly too high, which only just passes, but is no better than guessing one value for all. The 16 free-energy barriers to a first reaction on metals were 26% off, mostly too low, which misses (rev-vdW-DF2 was 26% off, mostly too low, and misses). The 14 free-energy barriers to a layer's decomposition on metals were 51% off, mostly too high, which misses, and is no better than guessing one value for all (rev-vdW-DF2 was 50% off, and misses). The worst was four times too high, in a perfect layer that left its fragments no free site, and 3 more layers gave no value. The 10 chances that a precursor reacts at a collision were 4.2 decades off, too high in 8, which misses, and is no better than guessing one value for all (rev-vdW-DF2 was 4.0 decades off, too high in 8, and misses). About half of those references are our estimates from the dose that saturates a face, whereas the calculation is for its best site. The 12 chances that H₂ or CH₄ reacts at a collision with a metal were 1.6 decades off, too high in 12, which passes (rev-vdW-DF2 was 1.0 decades off, too high in 10, and passes). The 43 full layers' densities were 27% off, which misses. On metals the outcome was right for 42 of 43 molecules that react on heating, and 18 of 27 that leave whole, which misses. Another 5 of its slowest cases hadn't ended. No rate was checked for a precursor of Mo, Ru or Hf, on a native oxide, or for any precursor on a layer. The agreement is also counted without RPBE, for lack of a dispersion term. These are calculated steps on ideal slabs, and no forecast of whether or where a film grows, even where the methods agree. A rule that we built on such steps called 22 of 50 published cases of selective deposition rightly (44%), where always saying “no selectivity” gets 25."}, {"for": ["bare Co(0001)", "bare RuO₂(110)"], "about": "Plane-wave PAW DFT on slabs in the DFT code, with no zero-point terms. Learned potentials proposed the packings, r²SCAN+rVV10 relaxed them, and any other method is a single point on those. Each energy is that of its own equation, and the full layer is by our own criterion. A lower packing may exist. This method's transition states missed our check against measurements: r²SCAN+rVV10 put 18 of 19, mostly of small molecules on silicon and metals, lower against the gas than experiments do, and was off by 0.38 eV on average (76% of their mean size, or 3.7 decades in a rate at 250 °C), and rev-vdW-DF2 by 0.30 eV (59%). A second check judged r²SCAN+rVV10's mean errors by pass marks that we fixed beforehand. Its measurements are mostly of small molecules, and its desorptions mostly of weakly bound ones, near 200 K. The 55 free-energy barriers to desorption from metals were 22% off, mostly too high, which passes, but is no better than guessing one value for all (rev-vdW-DF2 was 30% off, mostly too low, and misses). Without Au and Ag r²SCAN+rVV10's error is 32%, which would miss. The 31 on bare oxides and graphite were 18% off, which passes (rev-vdW-DF2 was 29% off, and misses). The 20 prefactors of desorption were 1.5 decades off, mostly too high, which only just passes, but is no better than guessing one value for all. The 16 free-energy barriers to a first reaction on metals were 26% off, mostly too low, which misses (rev-vdW-DF2 was 26% off, mostly too low, and misses). The 14 free-energy barriers to a layer's decomposition on metals were 51% off, mostly too high, which misses, and is no better than guessing one value for all (rev-vdW-DF2 was 50% off, and misses). The worst was four times too high, in a perfect layer that left its fragments no free site, and 3 more layers gave no value. The 10 chances that a precursor reacts at a collision were 4.2 decades off, too high in 8, which misses, and is no better than guessing one value for all (rev-vdW-DF2 was 4.0 decades off, too high in 8, and misses). About half of those references are our estimates from the dose that saturates a face, whereas the calculation is for its best site. The 12 chances that H₂ or CH₄ reacts at a collision with a metal were 1.6 decades off, too high in 12, which passes (rev-vdW-DF2 was 1.0 decades off, too high in 10, and passes). The 43 full layers' densities were 27% off, which misses. On metals the outcome was right for 42 of 43 molecules that react on heating, and 18 of 27 that leave whole, which misses. Another 5 of its slowest cases hadn't ended. No rate was checked for a precursor of Mo, Ru or Hf, on a native oxide, or for any precursor on a layer. These are calculated steps on ideal slabs, and no forecast of whether or where a film grows, even where the methods agree. A rule that we built on such steps called 22 of 50 published cases of selective deposition rightly (44%), where always saying “no selectivity” gets 25."}], "members": [{"member": "Cu₂O(100) with 5.6 bridging OH per nm² (a model of copper's native oxide)", "note": "SiMe₃(NMe₂) + H* → SiC₃H₉* + C₂H₇N, up to 2.8 per nm².", "r²SCAN+rVV10": -0.97, "rev-vdW-DF2": -0.81, "optB88-vdW": -0.98, "HSE06-D3(BJ)": -1.11}, {"member": "Ge(100)-(2×1), with one H on each dimer atom", "note": "SiMe₃(NMe₂) + H* → SiC₃H₉* + C₂H₇N, up to 3.1 per nm². Its own record lists a doubt. Our H-terminated Ge(100) is taken to keep all its H, but a dimer's loss of H₂ costs only 1.3 eV on average in r²SCAN+rVV10. So a hot face has some bare dimers, whose reactions are left out, and can outweigh those that are given.", "r²SCAN+rVV10": 0.07, "rev-vdW-DF2": 0.07, "optB88-vdW": -0.02, "HSE06-D3(BJ)": -0.15, "ωB97M-V": 0.04}, {"member": "Mo(110), with half a layer of O in threefold hollows (2×1)", "note": "SiMe₃(NMe₂) → SiC₃H₉* + C₂H₆N*, up to 1.1 per nm². Its own record lists a doubt.", "r²SCAN+rVV10": -2.17, "rev-vdW-DF2": -1.93, "optB88-vdW": -2.1, "RPBE": -0.03}, {"member": "Ru(0001), with a quarter layer of O in hcp hollows (2×2)", "note": "SiMe₃(NMe₂) → SiC₃H₉* + C₂H₆N*, up to 1.1 per nm².", "r²SCAN+rVV10": -2.23, "rev-vdW-DF2": -1.9, "optB88-vdW": -2.02, "RPBE": 0.02}, {"member": "Si(100)-(2×1), with one OH and one H on each dimer, and every OH on the same side of the row", "note": "SiMe₃(NMe₂) + H* → SiC₃H₉* + C₂H₇N, up to 3.4 per nm².", "r²SCAN+rVV10": -0.89, "rev-vdW-DF2": -0.81, "optB88-vdW": -0.97, "HSE06-D3(BJ)": -0.99, "ωB97M-V": -0.99}, {"member": "Si₀.₅Ge₀.₅(100), with OH on each dimer's Si and H on its Ge, on alternate sides of the row", "note": "SiMe₃(NMe₂) + H* → SiC₃H₉* + C₂H₇N, up to 3.3 per nm².", "r²SCAN+rVV10": -0.99, "rev-vdW-DF2": -0.9, "optB88-vdW": -1.06, "HSE06-D3(BJ)": -1.08, "ωB97M-V": -1.09}, {"member": "Si₀.₅Ge₀.₅(100)-(2×1), with one H on each dimer atom", "note": "SiMe₃(NMe₂) + H* → SiC₃H₉* + C₂H₇N, up to 2.4 per nm². Its own record lists a doubt. Our H-terminated SiGe(100) is taken to keep all its H, but a dimer's loss of H₂ costs only 1.7 eV on average in r²SCAN+rVV10. So a hot face has some bare dimers, whose reactions are left out, and can outweigh those that are given.", "r²SCAN+rVV10": 0.03, "rev-vdW-DF2": 0.01, "optB88-vdW": -0.07, "HSE06-D3(BJ)": -0.2, "ωB97M-V": -0.01}, {"member": "W(110), with half a layer of O in threefold hollows (2×1)", "note": "SiMe₃(NMe₂) → SiC₃H₉* + C₂H₆N*, up to 1.2 per nm². Its own record lists a doubt.", "r²SCAN+rVV10": -1.83, "rev-vdW-DF2": -1.57, "optB88-vdW": -1.73}, {"member": "a disordered RuO₂ layer on Ru(0001), with 3.8 OH per nm² (a model of ruthenium's native oxide)", "note": "SiMe₃(NMe₂) + H* → SiC₃H₉* + C₂H₇N, up to 2.5 per nm².", "r²SCAN+rVV10": -0.93, "rev-vdW-DF2": -0.81, "optB88-vdW": -0.99, "RPBE": -0.06}, {"member": "amorphous Al₂O₃ with 7.2 F per nm²", "note": "SiMe₃(NMe₂) → SiMe₃(NMe₂)*, up to 0.9 per nm². Its own record lists a doubt.", "r²SCAN+rVV10": -1.9, "rev-vdW-DF2": -1.76, "optB88-vdW": -2.03, "HSE06-D3(BJ)": -1.92, "ωB97M-V": -2.0}, {"member": "amorphous Al₂O₃ with 7.2 OH per nm²", "note": "SiMe₃(NMe₂) + H* → SiC₃H₉* + C₂H₇N, up to 2.7 per nm².", "r²SCAN+rVV10": -1.06, "rev-vdW-DF2": -0.95, "optB88-vdW": -1.12, "HSE06-D3(BJ)": -1.16, "ωB97M-V": -1.1}, {"member": "amorphous HfO₂ with 6.7 F per nm²", "note": "SiMe₃(NMe₂) + F* → C₂H₆N* + SiC₃H₉F, up to 2.5 per nm². Its own record lists a doubt.", "r²SCAN+rVV10": -0.18, "rev-vdW-DF2": -0.11, "optB88-vdW": -0.19, "HSE06-D3(BJ)": -0.23, "ωB97M-V": -0.2}, {"member": "amorphous InGaZnO₄ with 6.9 OH per nm²", "note": "SiMe₃(NMe₂) + H* → SiC₃H₉* + C₂H₇N, up to 3.4 per nm².", "r²SCAN+rVV10": -0.92, "rev-vdW-DF2": -0.76, "optB88-vdW": -0.95, "HSE06-D3(BJ)": -0.97, "ωB97M-V": -0.96}, {"member": "amorphous MoO₃ with 4.1 OH per nm² (a model of molybdenum's native oxide)", "note": "SiMe₃(NMe₂) + H* → SiC₃H₉* + C₂H₇N, up to 2.7 per nm². Its own record lists a doubt.", "r²SCAN+rVV10": -0.91, "rev-vdW-DF2": -0.84, "optB88-vdW": -1.03, "HSE06-D3(BJ)": -0.92, "ωB97M-V": -0.85}, {"member": "amorphous SiO₂ with 4.1 F per nm²", "note": "SiMe₃(NMe₂) → SiC₃H₉* + C₂H₆N*, up to 0.7 per nm². Each opens a bond of the face's. Its own record lists a doubt.", "r²SCAN+rVV10": -2.3, "rev-vdW-DF2": -2.08, "optB88-vdW": -2.43, "HSE06-D3(BJ)": -2.43, "ωB97M-V": -2.37}, {"member": "amorphous SiO₂ with 4.1 OH per nm²", "note": "SiMe₃(NMe₂) + H* → SiC₃H₉* + C₂H₇N, up to 2.8 per nm².", "r²SCAN+rVV10": -0.93, "rev-vdW-DF2": -0.85, "optB88-vdW": -1.02, "HSE06-D3(BJ)": -1.0, "ωB97M-V": -0.96}, {"member": "amorphous Si₂N₂O with 1.7 NH₂, 3.4 OH and 3.4 NH per nm²", "note": "SiMe₃(NMe₂) + H* → SiC₃H₉* + C₂H₇N, up to 2.5 per nm².", "r²SCAN+rVV10": -0.77, "rev-vdW-DF2": -0.66, "optB88-vdW": -0.83, "HSE06-D3(BJ)": -0.85, "ωB97M-V": -0.83}, {"member": "amorphous Si₃N₄ with 4.3 F and 4.3 NH per nm²", "note": "SiMe₃(NMe₂) → SiC₃H₉* + C₂H₆N*, up to 0.9 per nm². Each opens a bond of the face's. Its own record lists a doubt.", "r²SCAN+rVV10": -0.82, "rev-vdW-DF2": -0.73, "optB88-vdW": -0.99, "HSE06-D3(BJ)": -0.87, "ωB97M-V": -0.89}, {"member": "amorphous Ta₂O₅ with 4.7 OH per nm²", "note": "SiMe₃(NMe₂) + H* → SiC₃H₉* + C₂H₇N, up to 3.9 per nm².", "r²SCAN+rVV10": -1.03, "rev-vdW-DF2": -0.91, "optB88-vdW": -1.1, "HSE06-D3(BJ)": -1.15, "ωB97M-V": -1.1}, {"member": "amorphous TiO₂ with 4.1 OH per nm²", "note": "SiMe₃(NMe₂) + H* → SiC₃H₉* + C₂H₇N, up to 3.4 per nm².", "r²SCAN+rVV10": -1.0, "rev-vdW-DF2": -0.95, "optB88-vdW": -1.13, "HSE06-D3(BJ)": -1.16, "ωB97M-V": -1.06}, {"member": "amorphous WO₃ with 4.1 OH per nm² (a model of tungsten's native oxide)", "note": "SiMe₃(NMe₂) + H* → SiC₃H₉* + C₂H₇N, up to 2.7 per nm². Its own record lists a doubt.", "r²SCAN+rVV10": -0.96, "rev-vdW-DF2": -0.87, "optB88-vdW": -1.06, "HSE06-D3(BJ)": -1.06, "ωB97M-V": -0.99}, {"member": "bare C54-TiSi₂(001)", "note": "SiMe₃(NMe₂) → SiC₅H₁₄N* + H*, up to 1.3 per nm².", "r²SCAN+rVV10": -1.38, "rev-vdW-DF2": -1.29, "optB88-vdW": -1.35, "RPBE": 0.41}, {"member": "bare Co(0001)", "note": "SiMe₃(NMe₂) → SiC₅H₁₄N* + ½ H₂ (scission of one of its C–H bonds), up to 2.0 per nm².", "r²SCAN+rVV10": -0.72, "rev-vdW-DF2": -0.48, "optB88-vdW": -0.55, "RPBE": 1.31}, {"member": "bare CoSi₂(111), ending in a Si–Co–Si trilayer", "note": "SiMe₃(NMe₂) → SiC₅H₁₄N* + H*, up to 2.7 per nm².", "r²SCAN+rVV10": -0.9, "rev-vdW-DF2": -0.69, "optB88-vdW": -0.82, "RPBE": 0.8}, {"member": "bare Cu(100)", "note": "SiMe₃(NMe₂) → SiC₅H₁₄N* + ½ H₂ (scission of one of its C–H bonds), up to 2.0 per nm². Its own record lists a doubt.", "rev-vdW-DF2": -0.07, "optB88-vdW": -0.21, "RPBE": 1.7}, {"member": "bare Cu(110)", "note": "SiMe₃(NMe₂) → SiC₅H₁₄N* + ½ H₂ (scission of one of its C–H bonds), up to 1.9 per nm².", "r²SCAN+rVV10": -0.92, "rev-vdW-DF2": -0.5, "optB88-vdW": -0.62, "RPBE": 1.24}, {"member": "bare Cu(111)", "note": "SiMe₃(NMe₂) → SiC₅H₁₄N* + ½ H₂ (scission of one of its C–H bonds), up to 2.7 per nm². Its own record lists a doubt.", "r²SCAN+rVV10": 0.07, "rev-vdW-DF2": 0.28, "optB88-vdW": 0.11, "RPBE": 1.94}, {"member": "bare Ir(111)", "note": "SiMe₃(NMe₂) → SiC₅H₁₄N* + ½ H₂ (scission of one of its C–H bonds), up to 1.9 per nm².", "r²SCAN+rVV10": -1.21, "rev-vdW-DF2": -0.9, "optB88-vdW": -0.98, "RPBE": 1.15}, {"member": "bare Mo(110)", "note": "SiMe₃(NMe₂) → SiC₅H₁₄N* + ½ H₂ (scission of one of its C–H bonds), up to 2.0 per nm².", "r²SCAN+rVV10": -1.41, "rev-vdW-DF2": -1.25, "optB88-vdW": -1.29, "RPBE": 0.61}, {"member": "bare NiSi(010), in the setting Pnma, whose b is the shortest axis", "note": "SiMe₃(NMe₂) → SiC₅H₁₄N* + ½ H₂ (scission of one of its C–H bonds), up to 0.9 per nm². Its own record lists a doubt.", "r²SCAN+rVV10": -1.83, "rev-vdW-DF2": -1.48, "optB88-vdW": -1.51, "RPBE": 0.18}, {"member": "bare Pt(111)", "note": "SiMe₃(NMe₂) → SiC₅H₁₄N* + ½ H₂ (scission of one of its C–H bonds), up to 1.8 per nm².", "r²SCAN+rVV10": -1.38, "rev-vdW-DF2": -1.02, "optB88-vdW": -1.13, "RPBE": 0.96}, {"member": "bare Rh(111)", "note": "SiMe₃(NMe₂) → SiC₅H₁₄N* + ½ H₂ (scission of one of its C–H bonds), up to 2.0 per nm².", "r²SCAN+rVV10": -0.87, "rev-vdW-DF2": -0.6, "optB88-vdW": -0.7, "RPBE": 1.6}, {"member": "bare Ru(0001)", "note": "SiMe₃(NMe₂) → SiC₅H₁₄N* + ½ H₂ (scission of one of its C–H bonds), up to 1.9 per nm².", "r²SCAN+rVV10": -1.43, "rev-vdW-DF2": -1.14, "optB88-vdW": -1.13, "RPBE": 0.87}, {"member": "bare Ru(10-10)", "note": "SiMe₃(NMe₂) → SiC₅H₁₄N* + ½ H₂ (scission of one of its C–H bonds), up to 2.2 per nm². Its own record lists a doubt.", "r²SCAN+rVV10": -1.18, "rev-vdW-DF2": -1.0, "optB88-vdW": -1.1, "RPBE": 0.79}, {"member": "bare RuO₂(110)", "note": "SiMe₃(NMe₂) → SiC₃H₉* + C₂H₆N*, up to 1.7 per nm².", "r²SCAN+rVV10": -3.05, "rev-vdW-DF2": -2.86, "optB88-vdW": -3.15, "RPBE": -0.62}, {"member": "bare Ta(110)", "note": "SiMe₃(NMe₂) → SiC₅H₁₄N* + ½ H₂ (scission of one of its C–H bonds), up to 1.6 per nm². Its own record lists a doubt.", "r²SCAN+rVV10": -1.74, "rev-vdW-DF2": -1.31, "optB88-vdW": -1.29, "RPBE": 0.36}, {"member": "bare TiN(100)", "note": "SiMe₃(NMe₂) → SiC₅H₁₄N* + ½ H₂ (scission of one of its C–H bonds on the face's metal atoms), up to 2.2 per nm². Its own record lists a doubt.", "r²SCAN+rVV10": -0.99, "rev-vdW-DF2": -0.67, "optB88-vdW": -0.93, "RPBE": 1.32}, {"member": "bare W(110)", "note": "SiMe₃(NMe₂) → SiC₅H₁₄N* + ½ H₂ (scission of one of its C–H bonds), up to 2.0 per nm².", "r²SCAN+rVV10": -1.43, "rev-vdW-DF2": -1.21, "optB88-vdW": -1.22, "RPBE": 0.71}, {"member": "bare WC(0001), ending in W", "note": "SiMe₃(NMe₂) → SiC₄H₁₂N* + CH₃*, up to 1.1 per nm². Its own record lists a doubt.", "r²SCAN+rVV10": -3.64, "rev-vdW-DF2": -3.17, "optB88-vdW": -2.98, "RPBE": -1.02}, {"member": "bare amorphous Al₂O₃", "note": "SiMe₃(NMe₂) → SiC₄H₁₂N* + CH₃*, up to 0.9 per nm². Its own record lists a doubt.", "r²SCAN+rVV10": -2.62, "rev-vdW-DF2": -2.39, "optB88-vdW": -2.61, "HSE06-D3(BJ)": -2.73, "ωB97M-V": -2.67}, {"member": "bare cubic TaN(100), distorted", "note": "SiMe₃(NMe₂) → SiC₅H₁₄N* + ½ H₂ (scission of one of its C–H bonds on the face's metal atoms), up to 1.9 per nm². Its own record lists a doubt. Our TaN(100) has only three planes, which may be too few. ", "r²SCAN+rVV10": -1.81, "rev-vdW-DF2": -1.47, "optB88-vdW": -1.67, "RPBE": 0.58}, {"member": "bare tetragonal W₂N(001), of the β-Mo₂N type", "note": "SiMe₃(NMe₂) → SiC₅H₁₄N* + ½ H₂ (scission of one of its C–H bonds on the face's metal atoms), up to 2.0 per nm².", "r²SCAN+rVV10": -1.84, "rev-vdW-DF2": -1.45, "optB88-vdW": -1.55, "RPBE": 0.69}, {"member": "bare β-Mo₂N(001)", "note": "SiMe₃(NMe₂) → SiC₅H₁₄N* + ½ H₂ (scission of one of its C–H bonds on the face's metal atoms), up to 1.4 per nm².", "r²SCAN+rVV10": -1.62, "rev-vdW-DF2": -1.33, "optB88-vdW": -1.43, "RPBE": 0.72}, {"member": "dried amorphous SiO₂, with strained, exposed Si and 1.4 free OH per nm²", "note": "SiMe₃(NMe₂) → SiC₃H₉* + C₂H₆N*, up to 0.7 per nm². Each opens a bond of the face's. Its own record lists a doubt.", "r²SCAN+rVV10": -3.64, "rev-vdW-DF2": -3.23, "optB88-vdW": -3.58, "HSE06-D3(BJ)": -3.79, "ωB97M-V": -3.63}, {"member": "hydroxylated hexagonal La₂O₃(0001), with 10.0 OH per nm²", "note": "SiMe₃(NMe₂) + H* → SiC₃H₉* + C₂H₇N, up to 2.5 per nm². Its own record lists a doubt.", "r²SCAN+rVV10": -1.18, "rev-vdW-DF2": -1.03, "optB88-vdW": -1.21, "HSE06-D3(BJ)": -1.36, "ωB97M-V": -1.21}, {"member": "hydroxylated monoclinic HfO₂(-111), with 2.3 terminal OH and 2.3 bridging OH per nm²", "note": "SiMe₃(NMe₂) + H* → SiC₃H₉* + C₂H₇N, up to 3.1 per nm².", "r²SCAN+rVV10": -1.02, "rev-vdW-DF2": -0.85, "optB88-vdW": -1.03, "HSE06-D3(BJ)": -1.16, "ωB97M-V": -1.08}, {"member": "hydroxylated monoclinic ZrO₂(-111), with 4.5 bridging OH per nm²", "note": "SiMe₃(NMe₂) + H* → SiC₃H₉* + C₂H₇N, up to 3.0 per nm².", "r²SCAN+rVV10": -1.03, "rev-vdW-DF2": -0.89, "optB88-vdW": -1.07, "HSE06-D3(BJ)": -1.23, "ωB97M-V": -1.1}, {"member": "hydroxylated rutile SnO₂(110), with 4.7 terminal OH and 4.7 bridging OH per nm²", "note": "SiMe₃(NMe₂) + H* → SiC₃H₉* + C₂H₇N, up to 2.3 per nm². Its own record lists a doubt.", "r²SCAN+rVV10": -0.86, "rev-vdW-DF2": -0.76, "optB88-vdW": -0.93, "HSE06-D3(BJ)": -0.95, "ωB97M-V": -0.9}, {"member": "hydroxylated wurtzite ZnO(0001), with 5.6 bridging OH per nm²", "note": "SiMe₃(NMe₂) + H* → SiC₃H₉* + C₂H₇N, up to 2.8 per nm². Its own record lists a doubt.", "r²SCAN+rVV10": -1.13, "rev-vdW-DF2": -0.98, "optB88-vdW": -1.16, "HSE06-D3(BJ)": -1.22, "ωB97M-V": -1.16}, {"member": "methylated amorphous SiO₂ (a model of SiOCH), with 2.8 Si–CH₃ and 1.4 OH per nm²", "note": "SiMe₃(NMe₂) + H* → SiC₃H₉* + C₂H₇N, up to 0.7 per nm². Its own record lists a doubt.", "r²SCAN+rVV10": -1.0, "rev-vdW-DF2": -0.94, "optB88-vdW": -1.09, "HSE06-D3(BJ)": -1.1, "ωB97M-V": -1.03}, {"member": "wurtzite CoO(0001) with 5.7 bridging OH per nm² (a model of cobalt's native oxide)", "note": "SiMe₃(NMe₂) + H* → SiC₃H₉* + C₂H₇N, up to 2.8 per nm². Its own record lists a doubt. On the cobalt oxide, rev-vdW-DF2 and optB88-vdW nearly close the slab's gap (to 0.1 and 0.2 eV, against 0.9 in r²SCAN+rVV10 and 2.6 in HSE06-D3(BJ)), so their values there deserve less trust. For two layers' loss by heat they put the products 0.4 to 1.1 eV (18 to 36%) below r²SCAN+rVV10's, where HSE06-D3(BJ) put them 0.3 eV above.", "r²SCAN+rVV10": -1.06, "rev-vdW-DF2": -0.85, "optB88-vdW": -1.04, "HSE06-D3(BJ)": -1.12}, {"member": "α-cristobalite SiO₂(101) with 4.9 single silanols per nm²", "note": "SiMe₃(NMe₂) + H* → SiC₃H₉* + C₂H₇N, up to 2.5 per nm².", "r²SCAN+rVV10": -0.99, "rev-vdW-DF2": -0.9, "optB88-vdW": -1.08, "HSE06-D3(BJ)": -1.06, "ωB97M-V": -1.02}, {"member": "β-Si₃N₄(0001) with 6.0 OH and 6.0 NH per nm²", "note": "SiMe₃(NMe₂) + H* → SiC₃H₉* + C₂H₇N, up to 2.0 per nm².", "r²SCAN+rVV10": -1.03, "rev-vdW-DF2": -0.97, "optB88-vdW": -1.14, "HSE06-D3(BJ)": -1.14, "ωB97M-V": -1.1}]}]}